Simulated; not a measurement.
{"formula": "ZnCm2TiO6", "space_group": "P2_1/c", "property": "orbital make-up of the electronic states", "method": {"name": "r²SCAN, with Löwdin's projections of the states", "program": "our DFT code", "known_error": "In our tests on 61 crystals, our DFT code and VASP agreed within 0.05 eV on a centre and 1 point on a share nine times in ten, but another choice of orbitals often changes a share by 10 to 60% of itself, and typically moves a centre by 0.1 eV, or by 0.3 for an early metal's d and 0.7 for a metal's p."}, "notes": ["Our DFT code projects the states on free atoms' orbitals, made orthogonal by Löwdin's method, and our own script averages over energy, so counts and shares are approximate.", "A shell's centre is the mean energy of the middle 80% of its filled states, over all its element's atoms, and its marks are the means around their 10% and 90% points. Its count includes its share of the bonds, so a formally empty shell has one too.", "What a shell has below the lowest energy that is counted, as in the 2s bands of N, O and F, is left out, so its count can be short.", "In our tests against measurement (in arXiv:1505.05245 and arXiv:2007.11150), r²SCAN put the d states of Zn and Cd 1.6 to 3.2 eV too high.", "Energies are from the valence-band top, and states are counted down to −12 eV, or −17 for Zn 3d. A shell may have gaps between its marks, so its centre is a mean and needn't be a level. Weight in a distant band can pull a mark far out, and the centre too.", "In reality the 5f states of Cm are much changed by spin–orbit coupling and by correlation, which are left out, so their figures are only a rough guide.", "The shares of the highest filled and the lowest empty state are means over any states that are degenerate with them. Those within 0.3 eV can differ, since a flatter band nearby can outweigh that state.", "The rest of the states lies in shells that aren't named, such as most elements' outer s, or in no orbital, as between the atoms. Most metals' empty p shells aren't projected on, so their neighbours' counts and shares take in part of that weight.", "The d shell of Cm is wide enough to take in part of the neighbours' states, so its weight in the filled states can be too high.", "The remaining notes are on the crystal's structure and ground state.", "Nearly all the compounds of Cm from which the hull is built are copies of like elements' compounds, so a missing competing phase is likelier than usual.", "In a wide-gap oxide of Ti, V, Nb, Ta, Mo or W, the gap in r²SCAN is typically 0 to 15% below the measured edge of absorption, by our tests.", "With spin–orbit coupling a gap in r²SCAN is usually too narrow, so it needn't be nearer the real one than the gap without.", "r²SCAN can choose the wrong magnetic order, or give one to a crystal that really has none."], "structure": {"cell": {"a": 5.428, "b": 5.677, "c": 9.451, "beta": 124.75}, "sites": [["Zn", "2a", 0, 0, 0], ["Cm", "4e", 0.2337, 0.0605, 0.749], ["Ti", "2d", 0.5, 0, 0.5], ["O", "4e", 0.1592, 0.1907, 0.4506], ["O", "4e", 0.2571, 0.711, 0.446], ["O", "4e", 0.3574, 0.0316, 0.2579]], "relaxed_in": "r²SCAN", "starting_structure": "a guess, made by putting other elements into another crystal's structure, with its cell estimated from like compounds, by learned potentials and a fit to DFT's volumes"}, "values": {"filled_shells": {"Zn 3d": {"electrons_per_atom": 9.9, "centre_eV": -4.64, "lower_mark_eV": -5.4, "upper_mark_eV": -2.2}, "Cm 6d": {"electrons_per_atom": 1.2, "centre_eV": -3.23, "lower_mark_eV": -5.1, "upper_mark_eV": -1.1}, "Cm 5f": {"electrons_per_atom": 7.1, "centre_eV": -0.76, "lower_mark_eV": -2.2, "upper_mark_eV": -0.2}, "Ti 3d": {"electrons_per_atom": 1.9, "centre_eV": -3.44, "lower_mark_eV": -5.1, "upper_mark_eV": -1.5}, "O 2p": {"electrons_per_atom": 4.9, "centre_eV": -2.58, "lower_mark_eV": -4.8, "upper_mark_eV": -0.6}}, "shares_within_0.3_eV_of_the_valence_band_top_percent": {"Cm 5f": 58, "O 2p": 36, "Cm 6d": 2, "Zn 3d": 2, "Ti 3d": 1, "the rest": 1}, "shares_within_0.3_eV_of_the_conduction_band_bottom_percent": {"Ti 3d": 73, "O 2p": 12, "Cm 5f": 7, "Cm 6d": 4, "the rest": 4}, "shares_of_the_highest_filled_state_percent": {"Cm 5f": 56, "O 2p": 39, "Zn 3d": 2, "Cm 6d": 2, "the rest": 2}, "shares_of_the_lowest_empty_state_percent": {"Ti 3d": 71, "Cm 6d": 11, "O 2p": 11, "Cm 5f": 4, "the rest": 3}}, "ground_state": {"method": "r²SCAN", "program": "our DFT code", "energy_above_hull_meV_per_atom": 7, "magnetic_order": "antiferromagnetic"}, "run_times": {"this_property": ["Our DFT code, r²SCAN single point with density of states (20 atoms, 100 k-points, 700-point k-mesh for the density of states, spin-polarised): 3.3 min on 16 vCPUs (Intel Xeon)."]}}